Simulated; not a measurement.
{"fragment": "cyclo[CH(Si)CHCHCHCH]", "formula": "SiC5H5", "face": "tetragonal WSi₂(112)", "about": "Part of a network of reactions for the thermal atomic layer deposition of WSi2 on itself. The slab was cut from the crystal at rev-vdW-DF2's lattice (a = 3.226, c = 7.858 Å), and is 8.4 Å thick, with its lowest 57% of atoms held and Si outermost. In rev-vdW-DF2 it had the lowest surface energy of 19 endings of 9 low-index faces that aren't polar, each in its smallest cell, at chemical potentials midway between those of the film's equilibria with its two neighbouring solids. In rev-vdW-DF2's tests of this slab with Cl, CO and an adatom, a finer k-mesh than the energies' moved an energy of adsorption by up to 0.005 eV (0.3%), a wider cell (where the site was the same) by 0.04 eV (2.4%), and more held layers by 0.09 eV (5.5%), where the percentages are of those energies' mean size. Its outer atoms shift off their symmetric places, in patterns that lie within 0.02 eV a cell of one another. The film is taken to be this form of the crystal, though it may grow in another, or be amorphous.", "method": "Plane-wave PAW DFT. rev-vdW-DF2 made the structures and vibrations, from starts that learned potentials proposed, and r²SCAN+rVV10, optB88-vdW and RPBE are single points on those structures. optB88-vdW is close kin to rev-vdW-DF2, so their agreement shows little, and RPBE has no dispersion, so it binds large fragments too weakly. A star marks what is adsorbed. Each fragment is alone in its cell on a clean face, where a film that grows is crowded and rough. Energies are electronic, with no zero-point energy unless they say so. The slab is W24Si60, with its lowest 48 atoms held, in a cell of 1.24 nm² by 25 Å, with a dipole correction. Its k-mesh is 2×2 shifted for structures and 3×3 for energies, which are extrapolated from a Gaussian smearing of 0.2 eV. Each energy had a search for lower electronic states. rev-vdW-DF2's also tested for a magnet, and the other methods have spin only where it found one. Free molecules and solids were relaxed in rev-vdW-DF2 too, in cells and meshes of their own, and each method has one cutoff for them and the slab. Atoms count as bonded within 1.22 times the sum of their covalent radii plus 0.1 Å, and hollows of different stacking aren't told apart. Wavenumbers are with the slab held still, so by the reduced mass the stretch of a bond to one of its atoms is too low, by up to about half where that atom is much the lighter.", "search": "The learned potential PET-MAD relaxed 64 starts, which were made by docking it at random sites. It then tried 32 changes to the lowest. Another learned potential relaxed 96 more starts. DFT relaxed 5 of the proposed structures.", "known_errors": ["Against 9 binding energies of H, O and small molecules on Ru, Rh and Ir, derived from measurements, the mean absolute error was 0.33 eV (29% of the mean size) in rev-vdW-DF2, 0.49 (43%) in r²SCAN+rVV10, 0.33 (29%) in optB88-vdW and 0.29 (25%) in RPBE. In rev-vdW-DF2, all of them were too strong. RPBE's error is mostly that of NH₃ and two alkanes, which it binds too weakly or not at all. In rev-vdW-DF2, 7 differences between them of over 0.2 eV (0.61 on average) were 25% off, and 100% had the right sign. So rev-vdW-DF2 missed our pass mark (0.2 eV and 25%, with differences under 50% off and 85% right in sign). Trends between faces are barely tested. No measured case had a halogen, a precursor or a large ligand, or was on Mo or a compound.", "A random 75 early fragments were searched again, about three times as hard and from another seed. In rev-vdW-DF2 that found a state over 0.1 eV lower (3% of a mean formation energy) in 6 of them, by at most 0.8 eV. The larger ones among them had had about 50 to 65 starts on PET-MAD, where later ones have 112."], "first_starts_that_became_something_else_on_PET-MAD": {"[CH]1[CH]2[CH]3[CH]4[CH]1[Si]234*": 5, "(Cp)* + Si*": 5, "cyclo[C(Si)CHCHCHCH]* + H*": 2, "[CH]12[CH]3[CH]4[CH]5[CH]1[Si]2345*": 2, "others": 2}, "formation_energy_eV": {"reaction": "SiH4(g) + 5 CH4(g) → cyclo[CH(Si)CHCHCHCH]* + 9.5 H2(g)", "rev-vdW-DF2": 4.82, "r²SCAN+rVV10": 5.55, "optB88-vdW": 4.89, "RPBE": 6.48, "range": "1.66 eV, 31% of their mean size (0.73 eV without RPBE)", "signs": "agree"}, "in_rev-vdW-DF2": {"bonded": "Si to 2 Si and 1 W; C to 1 Si (×2)", "bonds_to_the_slab_Å": {"Si1–Si(s)": [2.31, 2.35], "Si1–W(s)": [2.5], "C4–Si(s)": [1.93], "C6–Si(s)": [2.03]}, "own_bonds_Å": {"Si1–C2": 1.98, "C2–C4": 1.56, "C4–C6": 1.56, "C6–C8": 1.48, "C2–C10": 1.5, "C8–C10": 1.35}, "bader_charge_e": -0.97, "bader_charges_e": {"Si1": 0.59, "C2": -0.54, "C4": -0.59, "C6": -0.48, "C8": -0.06, "C10": -0.04}, "work_function_eV": {"clean": 4.63, "with_it": 4.13}, "d_band_centre_of_the_bonded_atoms_when_clean_eV": -0.31, "largest_move_of_a_slab_atom_Å": 0.46, "poses_and_their_eV_above_it_on_the_structures_mesh": [["Si to 2 Si and 1 W; C to 1 Si (×2)", 0.0], ["Si to 4 Si and 1 W; C to 1 Si (×2)", 0.13], ["Si to 2 Si and 1 W; C to 1 Si", 0.28]], "structure_Å": "Si1 0.00 0.00 1.06; C2 -1.21 -0.81 2.40; H3 -0.56 -1.01 3.27; C4 -1.87 -2.11 1.85; H5 -1.67 -2.96 2.52; C6 -3.40 -1.81 1.76; H7 -4.02 -2.62 2.18; C8 -3.56 -0.50 2.43; H9 -4.53 -0.05 2.65; C10 -2.37 0.07 2.75; H11 -2.25 1.05 3.20; W(s) 0.14 -0.99 -1.24; Si(s) -0.83 1.55 -0.45; Si(s) 2.15 0.46 0.21; Si(s) -1.33 -2.57 0.05; Si(s) -3.92 -1.84 -0.21"}, "doubts": ["Some of these results are doubtful; see the notes after them."], "notes_on_the_results": {"doubts": ["In DFT 1 of its 5 starts didn't stay whole, and the lowest of those became (Cp)* + Si*, so this minimum may be a high and short-lived one, whose energy is no guide to how strongly the face binds it."]}, "run_times": ["a search for a fragment's poses with the learned potential PET-MAD (95 atoms): 316 s on 16 vCPUs (AMD EPYC).", "relaxations with a learned potential, and not DFT (95 atoms): 26 s on one shared H100.", "rev-vdW-DF2 relaxation of a slab, 6 runs (84 to 95 atoms): 26 to 333 s each on 16 vCPUs (AMD EPYC).", "rev-vdW-DF2 single point on a slab, with a search for lower electronic states, 3 runs (84 to 95 atoms): 16 to 181 s each on 16 vCPUs (AMD EPYC).", "r²SCAN+rVV10 single point on a slab, with a search for lower electronic states, 2 runs (84 to 95 atoms): 82 to 84 s each on 16 vCPUs (AMD EPYC).", "optB88-vdW single point on a slab, with a search for lower electronic states, 2 runs (84 to 95 atoms): 29 to 42 s each on 16 vCPUs (AMD EPYC).", "RPBE single point on a slab, with a search for lower electronic states, 2 runs (84 to 95 atoms): 19 to 25 s each on 16 vCPUs (AMD EPYC).", "rev-vdW-DF2 force constants of an adsorbate by finite differences in the DFT code, 2 runs (95 atoms): 322 to 355 s each on 16 vCPUs (AMD EPYC)."]}